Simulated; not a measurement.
{"formula": "Ca5Ag2Sb", "space_group": "I4/mcm", "property": "Bader charges", "method": {"name": "r²SCAN, with Bader's analysis of the density", "program": "our DFT code", "known_error": "In our tests on over 100 crystals, our DFT code's and VASP's mean charges of an element differed by 0.01 e in the median, and by about 0.3 e at most, in perchlorates, where our DFT code's match a calculation with all the electrons."}, "notes": ["A Bader charge is not an oxidation state: in a salt it's usually smaller, and in an alloy it also counts how the atoms share the space.", "Our own script averages the atoms' charges, and gives any maximum of the density on a bond between two like atoms of a non-metal or metalloid to those atoms.", "Electrons between the atoms, as in an electride, count as an atom's unless the density has a maximum there.", "The values leave out spin–orbit coupling."], "caution": "The crystal's structure or ground state is in some doubt; see the notes after the results.", "structure": {"cell": {"a": 8.012, "c": 14.827}, "sites": [["Ca", "4c", 0, 0, 0], ["Ca", "16l", 0.1694, 0.6694, 0.1431], ["Ag", "8h", 0.3769, 0.8769, 0], ["Sb", "4a", 0, 0, 0.25]], "relaxed_in": "r²SCAN", "starting_structure": "a calculated one from the Alexandria database"}, "values": {"mean_charges_e": {"Ca": 1.27, "Ag": -1.97, "Sb": -2.4}, "mean_basin_volumes_Å3": {"Ca": 17.8, "Ag": 44.4, "Sb": 60.1}}, "ground_state": {"method": "r²SCAN", "program": "our DFT code", "energy_above_hull_meV_per_atom": 35, "magnetic_order": "ferromagnetic"}, "notes_on_the_results": {"notes": ["The remaining notes are on the crystal's structure and ground state.", "DFT often gives a metal weak moments that the real one lacks, so this one's may not be real."]}, "run_times": {"this_property": ["Our DFT code, r²SCAN single point with Bader charges (16 atoms, 200 k-points, spin-polarised): 53 s on 16 vCPUs (AMD EPYC)."]}}